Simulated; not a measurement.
{"formula": "BaFeF5", "space_group": "C2/c", "property": "orbital make-up of the electronic states", "method": {"name": "r²SCAN+U (U = 2.5 eV on Fe), with Löwdin's projections of the states", "program": "our DFT code", "known_error": "In our tests on eleven compounds of Cr to Ni, VASP's U, which acts on other orbitals than our DFT code's, gave the d states 1 to 9 points more of the valence edge, in one made the lowest empty state another band's, and moved the d states' centre up by up to 0.4 eV and the anion's p down by up to 0.6 in the five where those were compared, while another choice of orbitals often changes a share by 10 to 60% of itself."}, "notes": ["Our DFT code projects the states on free atoms' orbitals, made orthogonal by Löwdin's method, and our own script averages over energy, so counts and shares are approximate.", "A shell's centre is the mean energy of the middle 80% of its filled states, over all its element's atoms, and its marks are the means around their 10% and 90% points. Its count includes its share of the bonds, so a formally empty shell has one too.", "What a shell has below the lowest energy that is counted, as in the 2s bands of N, O and F, is left out, so its count can be short.", "Energies are from the valence-band top, and states are counted down to −12 eV, or −17 for Ba 5p. A shell may have gaps between its marks, so its centre is a mean and needn't be a level. Weight in a distant band can pull a mark far out, and the centre too.", "The U lowers the filled states of the shell that it acts on and raises the empty ones, so these figures depend on its size.", "The shares of the highest filled and the lowest empty state are means over any states that are degenerate with them. Those within 0.3 eV can differ, since a flatter band nearby can outweigh that state.", "The rest of the states lies in shells that aren't named, such as most elements' outer s, or in no orbital, as between the atoms. Most metals' empty p shells aren't projected on, so their neighbours' counts and shares take in part of that weight.", "The empty d shell of Ba is projected on for the shares, and not for the counts.", "The d shell of Ba is wide enough to take in part of the neighbours' states, so its weight in the filled states can be too high.", "These states are calculated without spin–orbit coupling, which would split Ba 5p.", "The remaining notes are on the crystal's structure and ground state.", "In our tests on five chlorides and bromides, the gap in r²SCAN with a U was up to 1.5 eV too narrow. We have tested no fluoride, whose gap may be several eV too narrow.", "r²SCAN+U can choose the wrong magnetic order, or give one to a crystal that really has none."], "structure": {"cell": {"a": 7.471, "b": 7.443, "c": 7.622, "beta": 93.32}, "sites": [["Ba", "4e", 0, 0.4575, 0.25], ["Fe", "4a", 0, 0, 0], ["F", "4e", 0, 0.0834, 0.25], ["F", "8f", 0.0573, 0.2423, 0.5641], ["F", "8f", 0.2514, 0.0515, 0.9976]], "relaxed_in": "r²SCAN+U (U = 2.5 eV on Fe)", "starting_structure": "a calculated one from the Alexandria database"}, "values": {"filled_shells": {"Ba 5p": {"electrons_per_atom": 6.0, "centre_eV": -9.43, "lower_mark_eV": -9.7, "upper_mark_eV": -8.3}, "Fe 3d": {"electrons_per_atom": 5.5, "centre_eV": -5.23, "lower_mark_eV": -6.5, "upper_mark_eV": -1.4}, "F 2p": {"electrons_per_atom": 5.7, "centre_eV": -2.23, "lower_mark_eV": -4.3, "upper_mark_eV": -1.0}}, "shares_within_0.3_eV_of_the_valence_band_top_percent": {"F 2p": 72, "Fe 3d": 25, "Ba 5d": 1, "the rest": 3}, "shares_within_0.3_eV_of_the_conduction_band_bottom_percent": {"Fe 3d": 92, "F 2p": 8}, "shares_of_the_highest_filled_state_percent": {"F 2p": 71, "Fe 3d": 25, "Ba 5d": 1, "the rest": 3}, "shares_of_the_lowest_empty_state_percent": {"Fe 3d": 93, "F 2p": 6, "Ba 5d": 1}}, "ground_state": {"method": "r²SCAN+U", "program": "our DFT code", "energy_above_hull_meV_per_atom": 36, "magnetic_order": "antiferromagnetic"}, "notes_on_the_results": {"notes": ["The highest energy at which Ba 5p holds most of the states is −9.13 eV, and the next band begins 2.40 eV above that.", "The remaining notes are on the crystal's structure and ground state.", "The crystal lies 36 meV per atom above another structure of this formula, a measured one (COD 1000122) in space group P2_1/c."]}, "run_times": {"this_property": ["Our DFT code, r²SCAN+U single point with density of states, 2 runs (28 atoms, 4×4×4 k-mesh, 8×8×8 k-mesh for the density of states, spin-polarised): 1.8 to 2.0 min each on 16 vCPUs (AMD EPYC).", "Of these, the runs added for the analysis of the shells (methods run: r²SCAN+U) used 29 vCPU-minutes.", "Of these, the runs added for the analysis of the band edges (methods run: r²SCAN+U) used 31 vCPU-minutes.", "A calculation may also rest on runs that weren't added for it."]}}